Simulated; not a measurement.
{"formula": "VCr2Si6", "space_group": "C222", "property": "magnetic moments under pressure", "method": {"name": "r²SCAN, from cells of slightly less and more volume with the shape and atoms relaxed, at 0 K", "program": "dft", "known_error": "In our tests of r²SCAN on three strongly magnetic metals, the net moment's fall with pressure was within 12% of the measured one in two of them, but three times too small in YFe₂, and in 29 crystals whose d ln m/d ln V was 1 or more, another meta-GGA found no magnetic order in half, and typically differed by a factor of two in the rest."}, "notes": ["The remaining notes are on the crystal's structure and ground state.", "r²SCAN puts the magnetic metals Cr, Fe and Co too low in energy beside many of their compounds, so one that has been made can seem unstable, most of all where that element is among its competing phases."], "caution": "The crystal's structure or ground state is in some doubt; see the notes after the results.", "values": {"log_moment_slope_with_log_volume": 1.89, "hydrostatic_bulk_modulus_GPa": 202}, "structure": {"cell": {"a": 4.445, "b": 7.657, "c": 6.301}, "sites": [["V", "2a", 0, 0, 0], ["Cr", "4k", 0.25, 0.25, 0.6635], ["Si", "4g", 0, 0.3349, 0], ["Si", "8l", 0.2461, 0.4175, 0.334]], "relaxed_in": "r²SCAN", "starting_structure": "a calculated one from the Materials Project"}, "ground_state": {"method": "r²SCAN", "program": "dft", "energy_above_hull_meV_per_atom": 25, "magnetic_order": "ferromagnetic", "kind_of_order_is_decided_in_this_method": false}, "notes_on_the_results": {"notes": ["With 2% less and more volume (steps of 0.02 in ln V), and the shape and atoms relaxed, in the same magnetic order, the pressure changes by +4.22 and −3.86 GPa, which is a bulk modulus of 202 GPa. Each 1% of volume changes a by 0.36%, b by 0.35% and c by 0.28%.", "The integral of the spin density's size, which is 0.16 μB per atom, changes by −3.92% when squeezed and by +3.65% when stretched, so d ln m/d ln V is 1.89. The net moment changes by −0.017 and +0.012 μB per formula unit.", "The remaining notes are on the crystal's structure and ground state.", "The magnetic order is undecided, since the lowest states are too close to rank with confidence. DFT often gives a metal weak moments that the real one lacks, so this one's may not be real."]}, "run_times": {"this_property": ["r²SCAN relaxation in a fixed cell, 6 runs (9 atoms, 1,008 k-points, spin-polarised): from 16 s (3 steps) to 41 s (4 steps) on 16 vCPUs, summing to 2.4 min."]}}